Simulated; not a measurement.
{"material": "amorphous B₁O₀.₉₁N₀.₃₉ on GaN", "family": "amorphous insulators on GaN and silicon carbide", "design": {"channel": "GaN", "host": "B", "guest": null, "share": 0.5, "nitrogen": 0.3}, "what": "one periodic stack of amorphous B₁O₀.₉₁N₀.₃₉ and GaN(0001), with two interfaces", "formula": "Ga120B63H18N147O63", "method": "Quenched from the melt with the learned potential PET-MAD, and partly relaxed in r²SCAN with the channel's inner planes held. The barriers use this stack's line-up, HSE06 edges for the channel, and dielectric-dependent PBE0 edges for the vibrating glass. The channel is two mirrored halves, whose backs are capped with hydrogen and face each other across a gap.", "check_against_measurements": {"summary": "Barriers for holes were compared with 18 photoemission values from three groups, mostly of simple oxides on GaN. A change of insulator within one group's values was 0.63 eV off, against 1.03 eV for predicting no change, but among the metal oxides alone it was hardly better than predicting no change. Barriers for electrons failed the same check (1.6 eV off, no better than no change), and oxynitrides, the interface's own dipole and the other properties are unchecked.", "properties": {"barrier for holes": {"bar": "missed, with an error in a change of 0.63 eV, where 0.5 was allowed and predicting no change gives 1.03", "least_change_taken_as_resolved": "0.65 eV"}}, "failed": {"barrier for electrons": "an error in a change of 1.63 eV, against a bar of 0.50 and 1.60 for predicting no change"}}, "known_limit": "Against 12 measured cases on GaN and SiC, ten of this method's conduction edges were within about 0.8 eV, as often high as low. MgO's was about 3 eV too low, and that of an oxide of Al and Ti 1.5 eV too high. So a change in the barrier for electrons between insulators was no better than predicting none.", "caveats": ["By our own rule, a cell is partly crystallised if its cations' strongest Bragg peak is over half a perfect crystal's. Glassy ones have 0.15 to 0.4 of it, and some lie between.", "The hybrid's gaps of these glasses can miss those of real films by about 2 eV either way. Silica's is 9.9 eV against a measured 8.9 (Afanas'ev and Stesmans, 2000), and MgO's barriers on GaN are 2.3 eV for holes and 0.1 for electrons, against a measured 1.2 and 2.8 (Supardan and colleagues, 2019)."], "quench_ps": 13.8, "partly_crystallised": false, "strongest_bragg_peak_of_the_cations": 0.145, "barriers_ev": {"electrons": 5.586, "holes": -0.63}, "r2scan_gap_at_one_k_point_ev": 0.066, "largest_force_left_ev_angstrom": 0.095, "structure_from_learned_potential": {"lattice_angstrom": [[9.567, 5.524, 0.0], [-9.567, 5.524, 0.0], [0.0, 0.0, 48.125]], "sites_fractional": [["Ga", 0.0029, 0.4972, 0.5748], ["Ga", 0.16, 0.8213, 0.5833], ["Ga", 0.005, 0.9998, 0.5832], ["Ga", 0.1664, 0.3287, 0.5846], ["Ga", 0.3374, 0.6666, 0.5806], ["Ga", 0.3332, 0.1621, 0.5807], ["Ga", 0.4985, 0.4927, 0.5819], ["Ga", 0.6829, 0.8243, 0.5848], ["Ga", 0.4968, 0.9923, 0.5816], ["Ga", 0.668, 0.3282, 0.5804], ["Ga", 0.8293, 0.6563, 0.5799], ["Ga", 0.8335, 0.1636, 0.5838], ["N", 0.171, 0.6638, 0.5674], ["N", 0.3266, 0.9907, 0.57], ["N", 0.168, 0.1653, 0.5681], ["N", 0.3317, 0.4974, 0.5702], ["N", 0.5115, 0.8289, 0.5713], ["N", 0.5013, 0.3276, 0.5687], ["N", 0.6632, 0.6565, 0.5685], ["N", 0.8361, 0.9971, 0.5709], ["N", 0.6653, 0.1589, 0.5699], ["N", 0.8362, 0.4957, 0.5674], ["N", 0.9968, 0.8274, 0.5706], ["N", 0.0019, 0.3292, 0.5697], ["Ga", 0.1686, 0.6681, 0.5271], ["Ga", 0.3321, 0.9991, 0.5288], ["Ga", 0.1666, 0.1667, 0.5285], ["Ga", 0.3324, 0.4988, 0.529], ["Ga", 0.5026, 0.8327, 0.5293], ["Ga", 0.4997, 0.3327, 0.5282], ["Ga", 0.6653, 0.6658, 0.5282], ["Ga", 0.8337, 0.9993, 0.5296], ["Ga", 0.667, 0.1654, 0.5288], ["Ga", 0.8325, 0.4998, 0.5269], ["Ga", 0.0003, 0.8337, 0.5291], ["Ga", 0.0008, 0.3306, 0.5283], ["N", 0.0, 0.5, 0.5157], ["N", 0.1667, 0.8333, 0.5157], ["N", 0.0, 0.0, 0.5157], ["N", 0.1667, 0.3333, 0.5157], ["N", 0.3333, 0.6667, 0.5157], ["N", 0.3333, 0.1667, 0.5157], ["N", 0.5, 0.5, 0.5157], ["N", 0.6667, 0.8333, 0.5157], ["N", 0.5, 0.0, 0.5157], ["N", 0.6667, 0.3333, 0.5157], ["N", 0.8333, 0.6667, 0.5157], ["N", 0.8333, 0.1667, 0.5157], ["Ga", 0.0, 0.5, 0.4751], ["Ga", 0.1667, 0.8333, 0.4751], ["Ga", 0.0, 0.0, 0.4751], ["Ga", 0.1667, 0.3333, 0.4751], ["Ga", 0.3333, 0.6667, 0.4751], ["Ga", 0.3333, 0.1667, 0.4751], ["Ga", 0.5, 0.5, 0.4751], ["Ga", 0.6667, 0.8333, 0.4751], ["Ga", 0.5, 0.0, 0.4751], ["Ga", 0.6667, 0.3333, 0.4751], ["Ga", 0.8333, 0.6667, 0.4751], ["Ga", 0.8333, 0.1667, 0.4751], ["N", 0.1667, 0.6667, 0.4618], ["N", 0.3333, 1.0, 0.4618], ["N", 0.1667, 0.1667, 0.4618], ["N", 0.3333, 0.5, 0.4618], ["N", 0.5, 0.8333, 0.4618], ["N", 0.5, 0.3333, 0.4618], ["N", 0.6667, 0.6667, 0.4618], ["N", 0.8333, 1.0, 0.4618], ["N", 0.6667, 0.1667, 0.4618], ["N", 0.8333, 0.5, 0.4618], ["N", 0.0, 0.8333, 0.4618], ["N", 1.0, 0.3333, 0.4618], ["Ga", 0.1667, 0.6667, 0.4211], ["Ga", 0.3333, 1.0, 0.4211], ["Ga", 0.1667, 0.1667, 0.4211], ["Ga", 0.3333, 0.5, 0.4211], ["Ga", 0.5, 0.8333, 0.4211], ["Ga", 0.5, 0.3333, 0.4211], ["Ga", 0.6667, 0.6667, 0.4211], ["Ga", 0.8333, 1.0, 0.4211], ["Ga", 0.6667, 0.1667, 0.4211], ["Ga", 0.8333, 0.5, 0.4211], ["Ga", 0.0, 0.8333, 0.4211], ["Ga", 1.0, 0.3333, 0.4211], ["N", 0.0, 0.5, 0.4078], ["N", 0.1667, 0.8333, 0.4078], ["N", 0.0, 0.0, 0.4078], ["N", 0.1667, 0.3333, 0.4078], ["N", 0.3333, 0.6667, 0.4078], ["N", 0.3333, 0.1667, 0.4078], ["N", 0.5, 0.5, 0.4078], ["N", 0.6667, 0.8333, 0.4078], ["N", 0.5, 0.0, 0.4078], ["N", 0.6667, 0.3333, 0.4078], ["N", 0.8333, 0.6667, 0.4078], ["N", 0.8333, 0.1667, 0.4078], ["Ga", 0.0, 0.5, 0.3671], ["Ga", 0.1667, 0.8333, 0.3671], ["Ga", 0.0, 0.0, 0.3671], ["Ga", 0.1667, 0.3333, 0.3671], ["Ga", 0.3333, 0.6667, 0.3671], ["Ga", 0.3333, 0.1667, 0.3671], ["Ga", 0.5, 0.5, 0.3671], ["Ga", 0.6667, 0.8333, 0.3671], ["Ga", 0.5, 0.0, 0.3671], ["Ga", 0.6667, 0.3333, 0.3671], ["Ga", 0.8333, 0.6667, 0.3671], ["Ga", 0.8333, 0.1667, 0.3671], ["N", 0.1667, 0.6667, 0.3538], ["N", 0.3333, 1.0, 0.3538], ["N", 0.1667, 0.1667, 0.3538], ["N", 0.3333, 0.5, 0.3538], ["N", 0.5, 0.8333, 0.3538], ["N", 0.5, 0.3333, 0.3538], ["N", 0.6667, 0.6667, 0.3538], ["N", 0.8333, 1.0, 0.3538], ["N", 0.6667, 0.1667, 0.3538], ["N", 0.8333, 0.5, 0.3538], ["N", 0.0, 0.8333, 0.3538], ["N", 1.0, 0.3333, 0.3538], ["H", 0.3333, 1.0, 0.3326], ["H", 0.1667, 0.1667, 0.3326], ["H", 0.3333, 0.5, 0.3326], ["H", 0.5, 0.8333, 0.3326], ["H", 0.6667, 0.6667, 0.3326], ["H", 0.6667, 0.1667, 0.3326], ["H", 0.8333, 0.5, 0.3326], ["H", 0.0, 0.8333, 0.3326], ["H", 1.0, 0.3333, 0.3326], ["Ga", 0.0082, 0.5015, 0.0013], ["Ga", 0.1691, 0.8371, 0.9997], ["Ga", 0.9948, 0.9989, 0.0071], ["Ga", 0.1508, 0.3236, 0.0001], ["Ga", 0.3142, 0.6552, 0.0023], ["Ga", 0.3369, 0.1782, 0.0005], ["Ga", 0.4762, 0.4697, 0.9981], ["Ga", 0.6589, 0.8272, 0.9982], ["Ga", 0.4896, 0.9944, 0.9989], ["Ga", 0.6667, 0.3305, 0.0012], ["Ga", 0.8239, 0.6577, 0.0055], ["Ga", 0.8208, 0.1544, 0.9974], ["N", 0.1629, 0.6735, 0.0162], ["N", 0.3292, 0.0066, 0.0131], ["N", 0.162, 0.1626, 0.0148], ["N", 0.3225, 0.4922, 0.0125], ["N", 0.49, 0.8239, 0.012], ["N", 0.5065, 0.3319, 0.0163], ["N", 0.6516, 0.6525, 0.0099], ["N", 0.8255, 0.9926, 0.014], ["N", 0.6588, 0.1587, 0.0124], ["N", 0.8391, 0.4996, 0.0135], ["N", 0.9942, 0.8287, 0.0117], ["N", 0.9852, 0.3232, 0.0128], ["Ga", 0.1666, 0.6677, 0.0555], ["Ga", 0.3339, 0.0019, 0.0537], ["Ga", 0.1684, 0.1679, 0.0551], ["Ga", 0.3325, 0.499, 0.0538], ["Ga", 0.4986, 0.8327, 0.0534], ["Ga", 0.5011, 0.3333, 0.0553], ["Ga", 0.6624, 0.6647, 0.0535], ["Ga", 0.8309, 0.0001, 0.0547], ["Ga", 0.6656, 0.1653, 0.0534], ["Ga", 0.8342, 0.4982, 0.0548], ["Ga", 0.0012, 0.8327, 0.055], ["Ga", 0.9975, 0.3311, 0.0536], ["N", 0.0, 0.5, 0.0673], ["N", 0.1667, 0.8333, 0.0673], ["N", 0.0, 0.0, 0.0673], ["N", 0.1667, 0.3333, 0.0673], ["N", 0.3333, 0.6667, 0.0673], ["N", 0.3333, 0.1667, 0.0673], ["N", 0.5, 0.5, 0.0673], ["N", 0.6667, 0.8333, 0.0673], ["N", 0.5, 0.0, 0.0673], ["N", 0.6667, 0.3333, 0.0673], ["N", 0.8333, 0.6667, 0.0673], ["N", 0.8333, 0.1667, 0.0673], ["Ga", 0.0, 0.5, 0.1079], ["Ga", 0.1667, 0.8333, 0.1079], ["Ga", 0.0, 0.0, 0.1079], ["Ga", 0.1667, 0.3333, 0.1079], ["Ga", 0.3333, 0.6667, 0.1079], ["Ga", 0.3333, 0.1667, 0.1079], ["Ga", 0.5, 0.5, 0.1079], ["Ga", 0.6667, 0.8333, 0.1079], ["Ga", 0.5, 0.0, 0.1079], ["Ga", 0.6667, 0.3333, 0.1079], ["Ga", 0.8333, 0.6667, 0.1079], ["Ga", 0.8333, 0.1667, 0.1079], ["N", 0.1667, 0.6667, 0.1212], ["N", 0.3333, 1.0, 0.1212], ["N", 0.1667, 0.1667, 0.1212], ["N", 0.3333, 0.5, 0.1212], ["N", 0.5, 0.8333, 0.1212], ["N", 0.5, 0.3333, 0.1212], ["N", 0.6667, 0.6667, 0.1212], ["N", 0.8333, 1.0, 0.1212], ["N", 0.6667, 0.1667, 0.1212], ["N", 0.8333, 0.5, 0.1212], ["N", 0.0, 0.8333, 0.1212], ["N", 1.0, 0.3333, 0.1212], ["Ga", 0.1667, 0.6667, 0.1619], ["Ga", 0.3333, 1.0, 0.1619], ["Ga", 0.1667, 0.1667, 0.1619], ["Ga", 0.3333, 0.5, 0.1619], ["Ga", 0.5, 0.8333, 0.1619], ["Ga", 0.5, 0.3333, 0.1619], ["Ga", 0.6667, 0.6667, 0.1619], ["Ga", 0.8333, 1.0, 0.1619], ["Ga", 0.6667, 0.1667, 0.1619], ["Ga", 0.8333, 0.5, 0.1619], ["Ga", 0.0, 0.8333, 0.1619], ["Ga", 1.0, 0.3333, 0.1619], ["N", 0.0, 0.5, 0.1752], ["N", 0.1667, 0.8333, 0.1752], ["N", 0.0, 0.0, 0.1752], ["N", 0.1667, 0.3333, 0.1752], ["N", 0.3333, 0.6667, 0.1752], ["N", 0.3333, 0.1667, 0.1752], ["N", 0.5, 0.5, 0.1752], ["N", 0.6667, 0.8333, 0.1752], ["N", 0.5, 0.0, 0.1752], ["N", 0.6667, 0.3333, 0.1752], ["N", 0.8333, 0.6667, 0.1752], ["N", 0.8333, 0.1667, 0.1752], ["Ga", 0.0, 0.5, 0.2159], ["Ga", 0.1667, 0.8333, 0.2159], ["Ga", 0.0, 0.0, 0.2159], ["Ga", 0.1667, 0.3333, 0.2159], ["Ga", 0.3333, 0.6667, 0.2159], ["Ga", 0.3333, 0.1667, 0.2159], ["Ga", 0.5, 0.5, 0.2159], ["Ga", 0.6667, 0.8333, 0.2159], ["Ga", 0.5, 0.0, 0.2159], ["Ga", 0.6667, 0.3333, 0.2159], ["Ga", 0.8333, 0.6667, 0.2159], ["Ga", 0.8333, 0.1667, 0.2159], ["N", 0.1667, 0.6667, 0.2292], ["N", 0.3333, 1.0, 0.2292], ["N", 0.1667, 0.1667, 0.2292], ["N", 0.3333, 0.5, 0.2292], ["N", 0.5, 0.8333, 0.2292], ["N", 0.5, 0.3333, 0.2292], ["N", 0.6667, 0.6667, 0.2292], ["N", 0.8333, 1.0, 0.2292], ["N", 0.6667, 0.1667, 0.2292], ["N", 0.8333, 0.5, 0.2292], ["N", 0.0, 0.8333, 0.2292], ["N", 1.0, 0.3333, 0.2292], ["H", 0.3333, 1.0, 0.2504], ["H", 0.1667, 0.1667, 0.2504], ["H", 0.3333, 0.5, 0.2504], ["H", 0.5, 0.8333, 0.2504], ["H", 0.6667, 0.6667, 0.2504], ["H", 0.6667, 0.1667, 0.2504], ["H", 0.8333, 0.5, 0.2504], ["H", 0.0, 0.8333, 0.2504], ["H", 1.0, 0.3333, 0.2504], ["N", 0.4021, 0.7728, 0.733], ["B", 0.9852, 0.7331, 0.8073], ["B", 0.415, 0.8422, 0.6323], ["N", 0.9687, 0.4265, 0.8398], ["B", 0.6444, 0.1624, 0.8656], ["O", 0.7497, 0.7571, 0.7035], ["N", 0.7987, 0.8186, 0.761], ["B", 0.7165, 0.9794, 0.9483], ["N", 0.3315, 0.9346, 0.751], ["B", 0.6181, 0.5632, 0.8178], ["O", 0.4467, 0.9566, 0.9622], ["B", 0.8835, 0.4345, 0.9168], ["B", 0.3466, 0.3393, 0.6233], ["B", 0.6471, 0.9998, 0.897], ["B", 0.8908, 0.403, 0.866], ["B", 0.175, 0.1602, 0.6233], ["B", 0.6458, 0.774, 0.6918], ["O", 0.0987, 0.7189, 0.6172], ["N", 0.154, 0.3, 0.7646], ["B", 0.4582, 0.081, 0.8251], ["O", 0.1453, 0.54, 0.9725], ["O", 0.2436, 0.1876, 0.7978], ["B", 0.6264, 0.9368, 0.6615], ["O", 0.3231, 0.8188, 0.9246], ["O", 0.9007, 0.5745, 0.7489], ["B", 0.2647, 0.2325, 0.7031], ["B", 0.757, 0.4683, 0.6311], ["N", 0.4802, 0.8346, 0.6571], ["B", 0.1613, 0.5246, 0.6676], ["B", 0.2192, 0.1778, 0.9043], ["O", 0.0212, 0.3607, 0.7314], ["B", 0.4136, 0.7208, 0.677], ["O", 0.4002, 0.797, 0.8454], ["O", 0.4678, 0.4566, 0.6198], ["O", 0.1172, 0.2654, 0.9635], ["O", 0.3238, 0.1941, 0.6208], ["B", 0.843, 0.297, 0.8325], ["B", 0.0283, 0.3047, 0.7563], ["N", 0.6649, 0.3149, 0.7777], ["O", 0.1918, 0.8317, 0.9623], ["B", 0.3612, 0.935, 0.7794], ["O", 0.7948, 0.4756, 0.6579], ["B", 0.0214, 0.0392, 0.7065], ["O", 0.9647, 0.4698, 0.9405], ["N", 0.513, 0.4175, 0.7664], ["B", 0.4286, 0.3278, 0.9408], ["B", 0.5347, 0.1776, 0.7764], ["O", 0.7445, 0.3817, 0.9177], ["B", 0.9177, 0.1977, 0.7976], ["B", 0.7893, 0.7145, 0.6339], ["B", 0.424, 0.0476, 0.7305], ["B", 0.244, 0.1146, 0.8217], ["B", 0.0547, 0.2526, 0.6807], ["O", 0.7081, 0.3503, 0.6171], ["O", 0.875, 0.5947, 0.7004], ["O", 0.3663, 0.1253, 0.8316], ["O", 0.8866, 0.1937, 0.6199], ["N", 0.1141, 0.4042, 0.6845], ["N", 0.3268, 0.2871, 0.7306], ["B", 0.6491, 0.3099, 0.7472], ["O", 0.9796, 0.9369, 0.6864], ["O", 0.7033, 0.8881, 0.6742], ["O", 0.1462, 0.6931, 0.7401], ["B", 0.9467, 0.7459, 0.8555], ["O", 0.5035, 0.4876, 0.9379], ["N", 0.3648, 0.3121, 0.9707], ["O", 0.2648, 0.4685, 0.7272], ["O", 0.5479, 0.0308, 0.7253], ["B", 0.1114, 0.5259, 0.8331], ["B", 0.6516, 0.3428, 0.9393], ["N", 0.1619, 0.1025, 0.8831], ["B", 0.164, 0.6557, 0.6281], ["B", 0.1354, 0.4211, 0.7145], ["O", 0.204, 0.5694, 0.8546], ["O", 0.8717, 0.7521, 0.804], ["B", 0.3232, 0.686, 0.8628], ["O", 0.936, 0.1719, 0.6665], ["B", 0.1051, 0.5266, 0.9452], ["O", 0.9793, 0.0077, 0.733], ["O", 0.684, 0.8557, 0.9613], ["O", 0.1562, 0.5762, 0.8068], ["N", 0.6286, 0.5901, 0.892], ["B", 0.5676, 0.5451, 0.915], ["O", 0.621, 0.6164, 0.8428], ["B", 0.452, 0.674, 0.726], ["O", 0.5964, 0.9082, 0.8748], ["B", 0.0949, 0.0008, 0.8631], ["O", 0.9459, 0.4559, 0.8911], ["N", 0.838, 0.7152, 0.6615], ["O", 0.3093, 0.7074, 0.6206], ["O", 0.3418, 0.2275, 0.6816], ["O", 0.3095, 0.8102, 0.7937], ["B", 0.1409, 0.2147, 0.7892], ["N", 0.4645, 0.0628, 0.794], ["N", 0.6274, 0.6383, 0.7923], ["N", 0.5428, 0.6575, 0.7466], ["O", 0.7759, 0.5955, 0.6181], ["B", 0.2546, 0.3543, 0.7427], ["N", 0.2805, 0.2574, 0.9272], ["O", 0.822, 0.1877, 0.8164], ["O", 0.0684, 0.0321, 0.6197], ["O", 0.1, 0.5335, 0.6429], ["B", 0.439, 0.2995, 0.7472], ["N", 0.1149, 0.1872, 0.698], ["B", 0.5486, 0.5658, 0.7675], ["O", 0.1233, 0.0305, 0.8348], ["O", 0.6991, 0.3835, 0.9654], ["N", 0.5195, 0.1702, 0.6677], ["B", 0.3198, 0.8713, 0.9506], ["O", 0.3545, 0.0532, 0.7061], ["O", 0.7211, 0.3835, 0.7251], ["B", 0.8378, 0.5207, 0.7251], ["B", 0.41, 0.1499, 0.6852], ["B", 0.0314, 0.7056, 0.7548], ["B", 0.5359, 0.9076, 0.7324], ["B", 0.5111, 0.9188, 0.8554], ["B", 0.2354, 0.2748, 0.9541], ["B", 0.2828, 0.7907, 0.7406], ["O", 0.5129, 0.2734, 0.9325], ["B", 0.1765, 0.6996, 0.7955], ["B", 0.7713, 0.7401, 0.786], ["N", 0.4934, 0.1965, 0.7467], ["N", 0.5364, 0.0566, 0.8469], ["B", 0.9343, 0.8788, 0.7468], ["B", 0.6006, 0.3945, 0.7873], ["O", 0.7585, 0.8017, 0.6197], ["N", 0.2004, 0.3038, 0.623], ["O", 0.6119, 0.4361, 0.8141], ["N", 0.6923, 0.081, 0.6529], ["O", 0.0274, 0.7361, 0.8346], ["O", 0.6894, 0.9648, 0.9201], ["B", 0.6917, 0.6137, 0.8665], ["O", 0.0187, 0.8256, 0.7451], ["N", 0.06, 0.7144, 0.7859], ["O", 0.6605, 0.9079, 0.7373], ["O", 0.9111, 0.2444, 0.7717], ["B", 0.8443, 0.1562, 0.646], ["O", 0.3593, 0.6938, 0.8899], ["O", 0.7779, 0.1076, 0.9609], ["O", 0.201, 0.5666, 0.9247], ["O", 0.8232, 0.631, 0.862], ["B", 0.8618, 0.8122, 0.6845], ["B", 0.6068, 0.1352, 0.6597], ["B", 0.8346, 0.5919, 0.6736], ["N", 0.7546, 0.2926, 0.8552], ["B", 0.2934, 0.6937, 0.9136], ["O", 0.6579, 0.1277, 0.8924], ["O", 0.271, 0.6486, 0.6769], ["N", 0.497, 0.6916, 0.6961], ["B", 0.6691, 0.7976, 0.7484], ["O", 0.9918, 0.8672, 0.8697], ["O", 0.4524, 0.9586, 0.6184], ["O", 0.0205, 0.1684, 0.8044]]}, "structure_after_r2scan": {"lattice_angstrom": [[9.567, 5.524, 0.0], [-9.567, 5.524, 0.0], [0.0, 0.0, 48.125]], "sites_fractional": [["Ga", 0.0032, 0.5007, 0.5765], ["Ga", 0.163, 0.8302, 0.5835], ["Ga", 0.0056, 0.0047, 0.5837], ["Ga", 0.1683, 0.3344, 0.5856], ["Ga", 0.3405, 0.675, 0.5821], ["Ga", 0.3353, 0.1663, 0.5819], ["Ga", 0.5004, 0.4976, 0.5828], ["Ga", 0.684, 0.8306, 0.5851], ["Ga", 0.5012, 0.0008, 0.5811], ["Ga", 0.6723, 0.3359, 0.5826], ["Ga", 0.8315, 0.6629, 0.5808], ["Ga", 0.8356, 0.1678, 0.5849], ["N", 0.1717, 0.668, 0.5684], ["N", 0.3289, 0.9966, 0.5695], ["N", 0.1708, 0.1707, 0.5684], ["N", 0.3339, 0.5041, 0.5708], ["N", 0.5134, 0.8352, 0.571], ["N", 0.5041, 0.3317, 0.5695], ["N", 0.6645, 0.6609, 0.5688], ["N", 0.838, 0.0026, 0.5706], ["N", 0.6703, 0.1682, 0.5702], ["N", 0.8383, 0.5023, 0.5677], ["N", 0.9982, 0.8328, 0.5704], ["N", 0.0038, 0.3338, 0.57], ["Ga", 0.1685, 0.6681, 0.5279], ["Ga", 0.332, 0.9999, 0.5289], ["Ga", 0.167, 0.1673, 0.5289], ["Ga", 0.3326, 0.4997, 0.5297], ["Ga", 0.5029, 0.8334, 0.5295], ["Ga", 0.5003, 0.333, 0.529], ["Ga", 0.6654, 0.6661, 0.5287], ["Ga", 0.834, 0.0002, 0.5298], ["Ga", 0.668, 0.1673, 0.5293], ["Ga", 0.8328, 0.5003, 0.5276], ["Ga", 0.0001, 0.8343, 0.5293], ["Ga", 0.001, 0.3315, 0.5289], ["N", 0.0, 0.5, 0.5157], ["N", 0.1667, 0.8333, 0.5157], ["N", 0.0, 0.0, 0.5157], ["N", 0.1667, 0.3333, 0.5157], ["N", 0.3333, 0.6667, 0.5157], ["N", 0.3333, 0.1667, 0.5157], ["N", 0.5, 0.5, 0.5157], ["N", 0.6667, 0.8333, 0.5157], ["N", 0.5, 0.0, 0.5157], ["N", 0.6667, 0.3333, 0.5157], ["N", 0.8333, 0.6667, 0.5157], ["N", 0.8333, 0.1667, 0.5157], ["Ga", 0.0, 0.5, 0.4751], ["Ga", 0.1667, 0.8333, 0.4751], ["Ga", 0.0, 0.0, 0.4751], ["Ga", 0.1667, 0.3333, 0.4751], ["Ga", 0.3333, 0.6667, 0.4751], ["Ga", 0.3333, 0.1667, 0.4751], ["Ga", 0.5, 0.5, 0.4751], ["Ga", 0.6667, 0.8333, 0.4751], ["Ga", 0.5, 0.0, 0.4751], ["Ga", 0.6667, 0.3333, 0.4751], ["Ga", 0.8333, 0.6667, 0.4751], ["Ga", 0.8333, 0.1667, 0.4751], ["N", 0.1667, 0.6667, 0.4618], ["N", 0.3333, 1.0, 0.4618], ["N", 0.1667, 0.1667, 0.4618], ["N", 0.3333, 0.5, 0.4618], ["N", 0.5, 0.8333, 0.4618], ["N", 0.5, 0.3333, 0.4618], ["N", 0.6667, 0.6667, 0.4618], ["N", 0.8333, 1.0, 0.4618], ["N", 0.6667, 0.1667, 0.4618], ["N", 0.8333, 0.5, 0.4618], ["N", 0.0, 0.8333, 0.4618], ["N", 1.0, 0.3333, 0.4618], ["Ga", 0.1667, 0.6667, 0.4211], ["Ga", 0.3333, 1.0, 0.4211], ["Ga", 0.1667, 0.1667, 0.4211], ["Ga", 0.3333, 0.5, 0.4211], ["Ga", 0.5, 0.8333, 0.4211], ["Ga", 0.5, 0.3333, 0.4211], ["Ga", 0.6667, 0.6667, 0.4211], ["Ga", 0.8333, 1.0, 0.4211], ["Ga", 0.6667, 0.1667, 0.4211], ["Ga", 0.8333, 0.5, 0.4211], ["Ga", 0.0, 0.8333, 0.4211], ["Ga", 1.0, 0.3333, 0.4211], ["N", 0.0, 0.5, 0.4078], ["N", 0.1667, 0.8333, 0.4078], ["N", 0.0, 0.0, 0.4078], ["N", 0.1667, 0.3333, 0.4078], ["N", 0.3333, 0.6667, 0.4078], ["N", 0.3333, 0.1667, 0.4078], ["N", 0.5, 0.5, 0.4078], ["N", 0.6667, 0.8333, 0.4078], ["N", 0.5, 0.0, 0.4078], ["N", 0.6667, 0.3333, 0.4078], ["N", 0.8333, 0.6667, 0.4078], ["N", 0.8333, 0.1667, 0.4078], ["Ga", 0.0, 0.5, 0.3671], ["Ga", 0.1667, 0.8333, 0.3671], ["Ga", 0.0, 0.0, 0.3671], ["Ga", 0.1667, 0.3333, 0.3671], ["Ga", 0.3333, 0.6667, 0.3671], ["Ga", 0.3333, 0.1667, 0.3671], ["Ga", 0.5, 0.5, 0.3671], ["Ga", 0.6667, 0.8333, 0.3671], ["Ga", 0.5, 0.0, 0.3671], ["Ga", 0.6667, 0.3333, 0.3671], ["Ga", 0.8333, 0.6667, 0.3671], ["Ga", 0.8333, 0.1667, 0.3671], ["N", 0.1667, 0.6667, 0.3538], ["N", 0.3333, 1.0, 0.3538], ["N", 0.1667, 0.1667, 0.3538], ["N", 0.3333, 0.5, 0.3538], ["N", 0.5, 0.8333, 0.3538], ["N", 0.5, 0.3333, 0.3538], ["N", 0.6667, 0.6667, 0.3538], ["N", 0.8333, 1.0, 0.3538], ["N", 0.6667, 0.1667, 0.3538], ["N", 0.8333, 0.5, 0.3538], ["N", 0.0, 0.8333, 0.3538], ["N", 1.0, 0.3333, 0.3538], ["H", 0.3333, 1.0, 0.3326], ["H", 0.1667, 0.1667, 0.3326], ["H", 0.3333, 0.5, 0.3326], ["H", 0.5, 0.8333, 0.3326], ["H", 0.6667, 0.6667, 0.3326], ["H", 0.6667, 0.1667, 0.3326], ["H", 0.8333, 0.5, 0.3326], ["H", 0.0, 0.8333, 0.3326], ["H", 1.0, 0.3333, 0.3326], ["Ga", 0.0112, 0.5053, 0.0003], ["Ga", 0.1716, 0.8417, 0.0001], ["Ga", 0.9974, 0.0032, 0.0062], ["Ga", 0.1556, 0.3289, 0.9992], ["Ga", 0.3151, 0.6575, 0.0011], ["Ga", 0.3417, 0.1851, 0.9995], ["Ga", 0.4817, 0.4774, 0.9974], ["Ga", 0.6605, 0.8333, 0.9972], ["Ga", 0.4909, 0.9977, 0.9988], ["Ga", 0.6686, 0.3317, 0.001], ["Ga", 0.8264, 0.6613, 0.0047], ["Ga", 0.8234, 0.1595, 0.9973], ["N", 0.1642, 0.6768, 0.0162], ["N", 0.3317, 0.0119, 0.0133], ["N", 0.1653, 0.1669, 0.0143], ["N", 0.3257, 0.4959, 0.0128], ["N", 0.4906, 0.8266, 0.0118], ["N", 0.5109, 0.3376, 0.0161], ["N", 0.6556, 0.6592, 0.0099], ["N", 0.8281, 0.9963, 0.0138], ["N", 0.6606, 0.1602, 0.013], ["N", 0.8413, 0.5032, 0.0134], ["N", 0.9959, 0.8325, 0.012], ["N", 0.9894, 0.3278, 0.0125], ["Ga", 0.1667, 0.6679, 0.0552], ["Ga", 0.3342, 0.0028, 0.0534], ["Ga", 0.1688, 0.1684, 0.0546], ["Ga", 0.3328, 0.4995, 0.0534], ["Ga", 0.4981, 0.8325, 0.0529], ["Ga", 0.5014, 0.3338, 0.0549], ["Ga", 0.6624, 0.6653, 0.053], ["Ga", 0.8311, 0.0002, 0.0542], ["Ga", 0.6655, 0.1654, 0.0533], ["Ga", 0.8346, 0.4988, 0.0543], ["Ga", 0.0012, 0.833, 0.0546], ["Ga", 0.9981, 0.3317, 0.0532], ["N", 0.0, 0.5, 0.0673], ["N", 0.1667, 0.8333, 0.0673], ["N", 0.0, 0.0, 0.0673], ["N", 0.1667, 0.3333, 0.0673], ["N", 0.3333, 0.6667, 0.0673], ["N", 0.3333, 0.1667, 0.0673], ["N", 0.5, 0.5, 0.0673], ["N", 0.6667, 0.8333, 0.0673], ["N", 0.5, 0.0, 0.0673], ["N", 0.6667, 0.3333, 0.0673], ["N", 0.8333, 0.6667, 0.0673], ["N", 0.8333, 0.1667, 0.0673], ["Ga", 0.0, 0.5, 0.1079], ["Ga", 0.1667, 0.8333, 0.1079], ["Ga", 0.0, 0.0, 0.1079], ["Ga", 0.1667, 0.3333, 0.1079], ["Ga", 0.3333, 0.6667, 0.1079], ["Ga", 0.3333, 0.1667, 0.1079], ["Ga", 0.5, 0.5, 0.1079], ["Ga", 0.6667, 0.8333, 0.1079], ["Ga", 0.5, 0.0, 0.1079], ["Ga", 0.6667, 0.3333, 0.1079], ["Ga", 0.8333, 0.6667, 0.1079], ["Ga", 0.8333, 0.1667, 0.1079], ["N", 0.1667, 0.6667, 0.1212], ["N", 0.3333, 1.0, 0.1212], ["N", 0.1667, 0.1667, 0.1212], ["N", 0.3333, 0.5, 0.1212], ["N", 0.5, 0.8333, 0.1212], ["N", 0.5, 0.3333, 0.1212], ["N", 0.6667, 0.6667, 0.1212], ["N", 0.8333, 1.0, 0.1212], ["N", 0.6667, 0.1667, 0.1212], ["N", 0.8333, 0.5, 0.1212], ["N", 0.0, 0.8333, 0.1212], ["N", 1.0, 0.3333, 0.1212], ["Ga", 0.1667, 0.6667, 0.1619], ["Ga", 0.3333, 1.0, 0.1619], ["Ga", 0.1667, 0.1667, 0.1619], ["Ga", 0.3333, 0.5, 0.1619], ["Ga", 0.5, 0.8333, 0.1619], ["Ga", 0.5, 0.3333, 0.1619], ["Ga", 0.6667, 0.6667, 0.1619], ["Ga", 0.8333, 1.0, 0.1619], ["Ga", 0.6667, 0.1667, 0.1619], ["Ga", 0.8333, 0.5, 0.1619], ["Ga", 0.0, 0.8333, 0.1619], ["Ga", 1.0, 0.3333, 0.1619], ["N", 0.0, 0.5, 0.1752], ["N", 0.1667, 0.8333, 0.1752], ["N", 0.0, 0.0, 0.1752], ["N", 0.1667, 0.3333, 0.1752], ["N", 0.3333, 0.6667, 0.1752], ["N", 0.3333, 0.1667, 0.1752], ["N", 0.5, 0.5, 0.1752], ["N", 0.6667, 0.8333, 0.1752], ["N", 0.5, 0.0, 0.1752], ["N", 0.6667, 0.3333, 0.1752], ["N", 0.8333, 0.6667, 0.1752], ["N", 0.8333, 0.1667, 0.1752], ["Ga", 0.0, 0.5, 0.2159], ["Ga", 0.1667, 0.8333, 0.2159], ["Ga", 0.0, 0.0, 0.2159], ["Ga", 0.1667, 0.3333, 0.2159], ["Ga", 0.3333, 0.6667, 0.2159], ["Ga", 0.3333, 0.1667, 0.2159], ["Ga", 0.5, 0.5, 0.2159], ["Ga", 0.6667, 0.8333, 0.2159], ["Ga", 0.5, 0.0, 0.2159], ["Ga", 0.6667, 0.3333, 0.2159], ["Ga", 0.8333, 0.6667, 0.2159], ["Ga", 0.8333, 0.1667, 0.2159], ["N", 0.1667, 0.6667, 0.2292], ["N", 0.3333, 1.0, 0.2292], ["N", 0.1667, 0.1667, 0.2292], ["N", 0.3333, 0.5, 0.2292], ["N", 0.5, 0.8333, 0.2292], ["N", 0.5, 0.3333, 0.2292], ["N", 0.6667, 0.6667, 0.2292], ["N", 0.8333, 1.0, 0.2292], ["N", 0.6667, 0.1667, 0.2292], ["N", 0.8333, 0.5, 0.2292], ["N", 0.0, 0.8333, 0.2292], ["N", 1.0, 0.3333, 0.2292], ["H", 0.3333, 1.0, 0.2504], ["H", 0.1667, 0.1667, 0.2504], ["H", 0.3333, 0.5, 0.2504], ["H", 0.5, 0.8333, 0.2504], ["H", 0.6667, 0.6667, 0.2504], ["H", 0.6667, 0.1667, 0.2504], ["H", 0.8333, 0.5, 0.2504], ["H", 0.0, 0.8333, 0.2504], ["H", 1.0, 0.3333, 0.2504], ["N", 0.4122, 0.8169, 0.7333], ["B", 0.001, 0.7941, 0.8083], ["B", 0.4301, 0.876, 0.6327], ["N", 0.9757, 0.4827, 0.8394], ["B", 0.6615, 0.2065, 0.8666], ["O", 0.7558, 0.7896, 0.7029], ["N", 0.8079, 0.865, 0.7612], ["B", 0.7181, 0.9934, 0.9473], ["N", 0.3466, 0.9837, 0.7515], ["B", 0.634, 0.6105, 0.8192], ["O", 0.4453, 0.9646, 0.9624], ["B", 0.9057, 0.4738, 0.9168], ["B", 0.3498, 0.3429, 0.6245], ["B", 0.6605, 0.0343, 0.8962], ["B", 0.9046, 0.4508, 0.8662], ["B", 0.1759, 0.1644, 0.6239], ["B", 0.6517, 0.8093, 0.6923], ["O", 0.1154, 0.7505, 0.6185], ["N", 0.188, 0.3724, 0.7665], ["B", 0.4765, 0.135, 0.826], ["O", 0.1599, 0.548, 0.9729], ["O", 0.2774, 0.2657, 0.8004], ["B", 0.6364, 0.9763, 0.6626], ["O", 0.3185, 0.8496, 0.9227], ["O", 0.9142, 0.6248, 0.7503], ["B", 0.2806, 0.2794, 0.7038], ["B", 0.7736, 0.4935, 0.6327], ["N", 0.4903, 0.8748, 0.6582], ["B", 0.1794, 0.5641, 0.668], ["B", 0.2429, 0.2409, 0.9013], ["O", 0.057, 0.4274, 0.7321], ["B", 0.4232, 0.7612, 0.6782], ["O", 0.4102, 0.8471, 0.8453], ["O", 0.4719, 0.4587, 0.6203], ["O", 0.1294, 0.2757, 0.9627], ["O", 0.3246, 0.1959, 0.6216], ["B", 0.8527, 0.3505, 0.8328], ["B", 0.0642, 0.379, 0.7581], ["N", 0.6789, 0.3636, 0.7789], ["O", 0.1908, 0.842, 0.9628], ["B", 0.3758, 0.985, 0.7801], ["O", 0.8133, 0.5078, 0.6594], ["B", 0.0304, 0.0784, 0.7059], ["O", 0.9878, 0.5031, 0.9407], ["N", 0.5278, 0.4652, 0.7674], ["B", 0.4502, 0.3567, 0.94], ["B", 0.5486, 0.2272, 0.7773], ["O", 0.7668, 0.4244, 0.9184], ["B", 0.9472, 0.2702, 0.7991], ["B", 0.7969, 0.7375, 0.6346], ["B", 0.4404, 0.0969, 0.7311], ["B", 0.2739, 0.182, 0.8224], ["B", 0.0736, 0.2977, 0.682], ["O", 0.7316, 0.3758, 0.6184], ["O", 0.8949, 0.6369, 0.7012], ["O", 0.3934, 0.189, 0.8331], ["O", 0.8917, 0.1968, 0.6204], ["N", 0.1447, 0.4509, 0.6856], ["N", 0.3444, 0.3398, 0.7311], ["B", 0.6645, 0.3584, 0.7484], ["O", 0.9849, 0.9735, 0.686], ["O", 0.7116, 0.9238, 0.6743], ["O", 0.1587, 0.7432, 0.7414], ["B", 0.9627, 0.8097, 0.8562], ["O", 0.5377, 0.5168, 0.9415], ["N", 0.3765, 0.3235, 0.9703], ["O", 0.3012, 0.5382, 0.7283], ["O", 0.5594, 0.0751, 0.7253], ["B", 0.1175, 0.5805, 0.8328], ["B", 0.6689, 0.3607, 0.9388], ["N", 0.1768, 0.1739, 0.88], ["B", 0.1808, 0.6857, 0.6286], ["B", 0.1684, 0.4831, 0.715], ["O", 0.2078, 0.6256, 0.8547], ["O", 0.8897, 0.8158, 0.8051], ["B", 0.3329, 0.7351, 0.862], ["O", 0.9507, 0.2287, 0.6678], ["B", 0.1275, 0.5536, 0.9451], ["O", 0.9868, 0.0512, 0.7323], ["O", 0.6798, 0.8672, 0.9606], ["O", 0.1649, 0.6265, 0.8064], ["N", 0.6443, 0.6363, 0.8947], ["B", 0.5931, 0.5827, 0.9179], ["O", 0.6376, 0.6616, 0.8447], ["B", 0.4487, 0.702, 0.7275], ["O", 0.6104, 0.9484, 0.8735], ["B", 0.1113, 0.0647, 0.8608], ["O", 0.9671, 0.4989, 0.8914], ["N", 0.8486, 0.7462, 0.6618], ["O", 0.3256, 0.7377, 0.6205], ["O", 0.3609, 0.28, 0.682], ["O", 0.3233, 0.86, 0.7943], ["B", 0.1736, 0.291, 0.7916], ["N", 0.4764, 0.113, 0.795], ["N", 0.6446, 0.6855, 0.7937], ["N", 0.5522, 0.7022, 0.7482], ["O", 0.7851, 0.6162, 0.6191], ["B", 0.2862, 0.4171, 0.7443], ["N", 0.3076, 0.305, 0.9258], ["O", 0.8401, 0.2447, 0.8165], ["O", 0.0691, 0.0373, 0.6198], ["O", 0.1167, 0.5611, 0.6424], ["B", 0.4561, 0.3492, 0.7478], ["N", 0.1292, 0.2262, 0.6977], ["B", 0.5636, 0.6137, 0.7688], ["O", 0.1494, 0.0863, 0.8331], ["O", 0.7141, 0.3716, 0.9654], ["N", 0.5297, 0.2127, 0.6671], ["B", 0.318, 0.8878, 0.9499], ["O", 0.3688, 0.105, 0.7069], ["O", 0.7384, 0.4309, 0.7263], ["B", 0.8549, 0.5669, 0.7265], ["B", 0.4247, 0.198, 0.6854], ["B", 0.0443, 0.7577, 0.7556], ["B", 0.546, 0.9495, 0.7317], ["B", 0.5255, 0.9658, 0.8548], ["B", 0.2521, 0.2967, 0.9526], ["B", 0.2962, 0.839, 0.7411], ["O", 0.5309, 0.2986, 0.9318], ["B", 0.1896, 0.7527, 0.7957], ["B", 0.785, 0.7922, 0.7868], ["N", 0.5088, 0.2441, 0.7473], ["N", 0.5526, 0.105, 0.8477], ["B", 0.9422, 0.9252, 0.7469], ["B", 0.6135, 0.4421, 0.7886], ["O", 0.7598, 0.8181, 0.6195], ["N", 0.2048, 0.3086, 0.6234], ["O", 0.6196, 0.4799, 0.8156], ["N", 0.7039, 0.1212, 0.6548], ["O", 0.0425, 0.7956, 0.8356], ["O", 0.6898, 0.9856, 0.9197], ["B", 0.7084, 0.6644, 0.8687], ["O", 0.0298, 0.8749, 0.7455], ["N", 0.0748, 0.7722, 0.7869], ["O", 0.671, 0.9491, 0.7354], ["O", 0.9472, 0.3235, 0.7735], ["B", 0.8548, 0.1882, 0.6475], ["O", 0.3724, 0.7319, 0.8889], ["O", 0.7863, 0.1196, 0.961], ["O", 0.2316, 0.6048, 0.9266], ["O", 0.8449, 0.6946, 0.8653], ["B", 0.8684, 0.8466, 0.6844], ["B", 0.6193, 0.1775, 0.6609], ["B", 0.8517, 0.6273, 0.6747], ["N", 0.7674, 0.3393, 0.8568], ["B", 0.3061, 0.729, 0.9123], ["O", 0.6774, 0.1653, 0.8932], ["O", 0.2789, 0.6955, 0.6764], ["N", 0.5032, 0.729, 0.6968], ["B", 0.6778, 0.8415, 0.7484], ["O", 0.0048, 0.9353, 0.8688], ["O", 0.4689, 0.99, 0.6177], ["O", 0.0542, 0.2484, 0.807]]}, "definitions": "The barrier for holes is the channel's valence edge less the insulator's, and that for electrons is the insulator's conduction edge less the channel's. By our own rule, the glass's valence edge passes over one filled level for every 20 anions, which in oxides usually puts it 0.2 to 0.7 eV under the highest, and with nitrogen can put it further. Its conduction edge passes over up to as many empty levels that are spread over fewer than ten atoms.", "run_times": ["r²SCAN and HSE06 on the channel's crystal (4 atoms): 11 s on 16 vCPUs (Intel Xeon).", "melt, quench and vibrations of the glass with PET-MAD, 6 runs (136 atoms): 3,403 to 3,578 s each on 4 vCPUs (AMD EPYC).", "r²SCAN relaxation of the glass in the DFT code, 6 runs (136 atoms): 225 to 454 s each on 16 vCPUs (AMD EPYC).", "levels of the glass in the DFT code, once with HSE06 and twice with dielectric-dependent PBE0, 6 runs (136 atoms): 219 to 426 s each on 16 vCPUs (AMD EPYC, Intel Xeon).", "melt and quench of the insulator on the channel with PET-MAD, 10 runs (321 atoms): 818 to 4,338 s each on 16 vCPUs (AMD EPYC, Intel Xeon).", "r²SCAN relaxation of the stack in the DFT code, 10 runs (411 atoms): 404 to 1,639 s each on 16 vCPUs (AMD EPYC, Intel Xeon)."]}